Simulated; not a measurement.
{"formula": "YSc3Mg2", "space_group": "P4/mmm", "property": "relaxed structure and formation energy", "method": {"name": "r²SCAN", "program": "dft", "known_error": "On alloys and other crystals with few anions or none in our tests, it missed measured formation enthalpies by 0.05 eV per atom and volumes by 1.5% on average. Its competing phases and elements may have used any of our builds. Put on one zero, their energies agreed within 0.13 meV per atom in nine of ten, but about one magnetic run in fifty ended in another state."}, "notes": ["A learned potential took the relaxation's first steps, and DFT finished it. No distortion of lower symmetry was looked for, except any that an order of spins or orbitals brings, so the crystal may be unstable against one.", "The hull is built from a list of measured and predicted phases of these elements, in the same method. Most of those were relaxed by a learned potential and then loosely by DFT, which in a few left the potential's cell as it was.", "In our tests the cohesive energies of 22 transition metals missed by 0.4 eV per atom on average, and a compound carries its elements' errors in proportion.", "The states at the Fermi level are averaged over about 0.1 eV.", "A label such as Sc1 counts that element's sites, in the structure's order.", "The formation energy is relative to hcp Y (ferromagnetic in r²SCAN, unlike the real metal; the moments lower that metal by about 40 meV per Y atom), hcp Sc (ferromagnetic in r²SCAN, unlike the real metal; the moments lower that metal by about 40 meV per Sc atom) and hcp Mg.", "Our list of phases has no other structure of this formula, so none was compared."], "caution": "Some of these results are doubtful; see the notes after them.", "structure": {"cell": {"a": 3.54, "c": 12.115}, "sites": [["Y", "1a", 0, 0, 0], ["Sc", "1d", 0.5, 0.5, 0.5], ["Sc", "2h", 0.5, 0.5, 0.1935], ["Mg", "2g", 0, 0, 0.3481]], "relaxed_in": "r²SCAN", "before_relaxation": {"source": "a calculated one from the Alexandria database", "space_group": "P4/mmm", "cell": {"a": 3.444, "c": 12.67}, "sites": [["Y", "1a", 0, 0, 0], ["Sc", "1d", 0.5, 0.5, 0.5], ["Sc", "2h", 0.5, 0.5, 0.1886], ["Mg", "2g", 0, 0, 0.3463]]}}, "values": {"formation_energy_eV_per_atom": 0.002, "energy_above_hull_meV_per_atom": 56, "cohesive_energy_eV_per_atom": 3.27, "band_gap_eV": 0.0, "states_at_fermi_level_per_eV_per_atom": 1.04, "unenhanced_sommerfeld_coefficient_mJ_per_K2_per_mol_of_atoms": 2.46, "density_g_per_cm3": 2.98, "volume_Å3_per_atom": 25.31, "magnetic_order": "antiferromagnetic", "kind_of_order_is_decided_in_this_method": true, "net_moment_μB_per_formula_unit": 0.0, "dimensions_of_bonding": 3, "is_polar": false, "nearest_neighbours_Å": {"Sc–Mg": 3.11, "Y–Sc": 3.43}, "neighbours": {"Y": "8 Sc at 3.43 Å and 4 Y at 3.54 Å [cuboctahedron]", "Sc1": "8 Mg at 3.11 Å and 4 Sc at 3.54 Å", "Sc2": "4 Mg at 3.13 Å, 4 Y at 3.43 Å and 4 Sc at 3.54 Å", "Mg": "8 Sc (4 at 3.11 and 4 at 3.13 Å) and 4 Mg at 3.54 Å"}, "lowest_mixture_of_other_formulas": [{"formula": "YMg2", "space_group": "P6_3/mmc", "share_of_atoms": 0.5, "formation_energy_eV_per_atom": -0.108, "structure_is_from": "the Materials Project"}, {"formula": "Sc", "share_of_atoms": 0.5}], "energy_above_that_mixture_meV_per_atom": 56}, "notes_on_the_results": {"notes": ["DFT often gives a metal weak moments that the real one lacks, so this one's may not be real.", "In its magnetic order, a distortion strains the crystal by up to 0.6%, which is averaged out in the structure that is given."]}, "run_times": {"relaxation_and_ground_state": ["The learned potential PET-MAD, first guess at the structure, which DFT may not use (6 atoms): 12 s on 4 vCPUs (AMD EPYC).", "r²SCAN single point, 9 runs: from 8 s (6 atoms, 288 k-points, light settings) to 47 s (6 atoms, 588 k-points, spin-polarised) on 4 vCPUs (AMD EPYC), summing to 4.0 min.", "r²SCAN single point, 8 runs (12 atoms, spin-polarised): from 8 s (144 k-points, light settings) to 41 s (300 k-points) on 16 vCPUs (AMD EPYC), summing to 2.2 min.", "r²SCAN relaxation, 2 runs (spin-polarised): 24 s (6 atoms, 256 k-points, 5 steps) and 34 s (12 atoms, 128 k-points, 4 steps) on 16 vCPUs (AMD EPYC).", "r²SCAN single point (6 atoms, 288 k-points, spin-polarised, light settings): 38 s on 4 vCPUs (AMD EPYC).", "r²SCAN single point with band energies (12 atoms, 300 k-points, bands at 150 k-points, spin-polarised): 45 s on 16 vCPUs (AMD EPYC).", "Together these used 82 vCPU-minutes."]}}